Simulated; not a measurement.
{"formula": "La2Ni8RhAl", "space_group": "Cmmm", "property": "plasma frequency and Fermi velocity", "method": {"name": "r²SCAN", "program": "The DFT code and BoltzTraP2 26.3.1", "known_error": "In our tests on 28 metals, its plasma frequencies missed the measured ones by 13% in the median and were mostly too high, most of all in the magnets Fe and FeSn, at 1.7 and 2.6 times the measured."}, "notes": ["BoltzTraP2 interpolated the bands from 3858 irreducible k-points. The sums over the Fermi surface are at 300 K, without spin–orbit coupling. The plasma frequency is Drude's, unscreened. All electrons are taken to have one mean free path λ, which isn't calculated. Correlations that make electrons heavier are left out.", "These are the figures of the magnetic order that is given, and can change much with that order."], "caution": "The crystal's structure or ground state is in some doubt; see the notes after the results.", "values": {"plasma_frequency_eV": 3.0, "rms_fermi_velocity_1e5_m_per_s": 2.7, "resistivity_times_mean_free_path_1e-16_ohm_m2": 16.0, "lowest_plasma_frequency_eV": 2.78, "highest_plasma_frequency_eV": 3.13, "resistivity_times_mean_free_path_along_best_axis_1e-16_ohm_m2": 14.6, "resistivity_times_mean_free_path_along_worst_axis_1e-16_ohm_m2": 17.8, "spin_polarisation_of_current_percent": -2}, "structure": {"cell": {"a": 5.001, "b": 8.756, "c": 8.046}, "sites": [["La", "4k", 0, 0, 0.2339], ["Ni", "4e", 0.25, 0.25, 0], ["Ni", "4f", 0.25, 0.25, 0.5], ["Ni", "8n", 0, 0.3243, 0.2536], ["Rh", "2b", 0.5, 0, 0], ["Al", "2c", 0.5, 0, 0.5]], "relaxed_in": "r²SCAN", "starting_structure": "a calculated one, made by putting other elements into a structure from the Materials Project or the Crystallography Open Database and relaxing it with the learned potential PET-OMat"}, "ground_state": {"method": "r²SCAN", "program": "dft", "energy_above_hull_meV_per_atom": 51, "magnetic_order": "ferromagnetic"}, "notes_on_the_results": {"notes": ["The plasma frequency is 3.13 eV along b, 3.08 along a and 2.78 along c, with a root mean square of 3.00.", "The resistivity times λ is 14.6 × 10⁻¹⁶ Ω m² along a, 16.0 along b and 17.8 along c, with a harmonic mean of 16.0.", "The mean plasma frequency is 2.10 eV for the majority spin and 2.15 eV for the minority spin, which add in squares. In these sums the two spins have 0.24 and 0.46 states per eV and atom, with root-mean-square velocities of 3.23 and 2.38 × 10⁵ m/s. With one relaxation time, the current's spin polarisation is 2%, in favour of the minority spin.", "The remaining notes are on the crystal's structure and ground state.", "DFT often gives a metal weak moments that the real one lacks, so this one's may not be real."]}, "run_times": {"this_property": ["r²SCAN single point with band energies, 22 runs (12 atoms, 480 k-points, spin-polarised): from 27 s (bands at 90 k-points) to 70 s (bands at 320 k-points) on 16 vCPUs (AMD EPYC), summing to 18 min.", "BoltzTraP2, band interpolation and Boltzmann transport, 4 runs (12 atoms): from 6 s (20 bands, 90 irreducible k-points) to 17 s (21 bands, 1,379 irreducible k-points) on 4 vCPUs (AMD EPYC), summing to 38 s.", "BoltzTraP2, band interpolation and Boltzmann transport (12 atoms, 21 bands, 3,858 irreducible k-points): 70 s on 32 vCPUs (AMD EPYC).", "Together these used 5.6 vCPU-hours."]}}